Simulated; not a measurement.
{"formula": "K2Mn(SeO4)2·2H2O", "space_group": "P-1", "property": "magnetic ground state among collinear orders", "method": {"name": "r²SCAN+U (U = 1.7 eV on Mn)", "program": "dft", "known_error": "On oxides and halides with a U in our tests, it told rightly whether a magnet has a net moment or is an antiferromagnet in 158 of 184, missed measured ordered moments by 0.3 μB on average, and gave an order to 10 of 11 that really have none. Its competing phases and elements may have used one too. Put on one zero, their energies agreed within 0.13 meV per atom in nine of ten, but about one magnetic run in fifty ended in another state."}, "notes": ["The moments are spins alone, and a site's is that within a sphere whose radius is about 0.4 of its atom's shortest bond.", "In our tests on oxides of divalent Mn or Ni, the gap in r²SCAN with a U was mostly too narrow, by up to 1.8 eV."], "caution": "Some of these results are doubtful; see the notes after them.", "structure": {"cell": {"a": 5.669, "b": 6.516, "c": 7.494, "alpha": 109.82, "beta": 97.27, "gamma": 105.22}, "sites": [["K", "2i", 0.2762, 0.6802, 0.2688], ["Mn", "1a", 0, 0, 0], ["H", "2i", 0.1324, -0.0163, 0.6801], ["H", "2i", 0.1478, 0.1546, 0.3976], ["Se", "2i", 0.3653, 0.6915, 0.7723], ["O", "2i", 0.0331, 1.0085, 0.2988], ["O", "2i", 0.1577, 0.7186, 0.9094], ["O", "2i", 0.269, 0.4273, 0.6091], ["O", "2i", 0.3967, 0.881, 0.6697], ["O", "2i", 0.3627, 0.2635, 0.0847]], "relaxed_in": "r²SCAN+U (U = 1.7 eV on Mn)", "starting_structure": "a measured one from the Crystallography Open Database"}, "values": {"magnetic_order": "antiferromagnetic", "kind_of_order_is_decided_in_this_method": true, "net_moment_μB_per_formula_unit": 0.0, "site_moments_μB": {"Mn": [4.27, -4.27]}, "list_of_orders": [{"order": "the ground state's order (spins opposed in all of the Mn–Mn pairs at 5.67 Å, none at 6.52 Å and all at 7.49 Å)", "energy_meV_per_magnetic_atom": -4.2}, {"order": "spins opposed in all of the Mn–Mn pairs at 5.67 Å, all at 6.52 Å and all at 7.49 Å", "energy_meV_per_magnetic_atom": -4.2}, {"order": "spins opposed in all of the Mn–Mn pairs at 5.67 Å, none at 6.52 Å and none at 7.49 Å", "energy_meV_per_magnetic_atom": -4.2}, {"order": "spins opposed in all of the Mn–Mn pairs at 5.67 Å, all at 6.52 Å and none at 7.49 Å", "energy_meV_per_magnetic_atom": -4.1}, {"order": "parallel spins", "energy_meV_per_magnetic_atom": 0}]}, "ground_state": {"method": "r²SCAN+U", "program": "dft", "energy_above_hull_meV_per_atom": 0}, "notes_on_the_results": {"notes": ["By their coarse meshes of k-points, the list's energies can be several meV off.", "Spins are opposed in all of the Mn–Mn pairs at 5.67 Å and in none at 6.52 Å. The spins form alternating (1 0 −1) layers, 4.8 Å apart.", "This is the lowest state found from eight collinear starts. The list's distances and energies, per Mn, are from rougher runs with fewer k-points, on the structure relaxed from parallel spins. With the full k-points, and relaxed only where that promised a gain, this state lies 4.2 meV per Mn below parallel spins. Relaxing this order promised next to no gain, so its structure is the one to which the parallel start relaxed. The list leaves out further states, from −0.2 up."]}}